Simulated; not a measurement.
{"material": "amorphous Si₅₅Ta₄₅ oxide", "family": "silicate, aluminate and oxynitride glasses", "design": {"Al": 0, "Mg": 0, "Sr": 0, "La": 0, "Y": 0, "Sc": 0, "Ta": 45, "Ti": 0, "nitrogen": 0}, "nominal_atomic_percent": {"Si": 17.05, "Ta": 13.95, "O": 68.99}, "method": "A learned potential (a NEP fitted to r²SCAN) cooled 16 melts of about 401 atoms from 3705 K at 7 K/ps in LAMMPS. Anions were kept from pairing in the melts, and any percentage of N in the name is of the anions. The densities and neighbours are the potential's, at 300 K, over the 16 that stayed amorphous. The mean coordination counts the anions around a cation, which lie within 2.1 Å of Si and 2.6 Å of Ta. The neighbours are counted in the same way. The rest are means over small cells, which the potential quenched faster. r²SCAN in the DFT code relaxed the atoms without spin, in a cell whose volume the potential had set, and HSE06 was run on the result. A gap lies between a cell's highest filled and lowest empty levels at Γ, so tail and defect states count. The formation energy is from the elements' crystals and O₂ and N₂ molecules, with no correction. The quench is many orders of magnitude faster than any real melt's, and the glass has no hydrogen or pores, so a deposited film may be denser or lighter. This composition may crystallise or unmix when it is really melted.", "check_against_measurements": {"summary": "This method's density was compared with 56 measurements on bulk silicate, aluminate and oxynitride glasses, of which 23 were new after the potential's last refit. It was 4% low on average and 11% low at worst, in the only glass with Ta, and a change between two glasses was off by 3.7% (root mean square). Only one glass had Ti, and every one with nitrogen also had Mg, Sr, Sc, Y or La. The number density is the same quantity over the known mean mass, so it has the same errors. No deposited film was compared, and nor was any gap, formation energy or coordination number.", "properties": {"density": {"bar": "met", "least_change_taken_as_resolved": "8%"}, "number density": {"bar": "met", "least_change_taken_as_resolved": "8%"}}}, "density_g_per_cm3": {"mean": 4.301, "standard_error": 0.018}, "atoms_per_nm3": {"mean": 63.035, "standard_error": 0.269}, "mean_coordination": {"mean": 4.545, "standard_error": 0.007}, "formation_energy_ev_per_atom": {"mean": -2.923, "standard_error": 0.005}, "r2scan_gap_ev": {"mean": 4.008, "standard_error": 0.094}, "hse06_gap_ev": {"mean": 5.136, "standard_error": 0.093}, "each_glass_density_g_per_cm3": [4.294, 4.454, 4.311, 4.285, 4.267, 4.231, 4.211, 4.318, 4.333, 4.385, 4.326, 4.285, 4.366, 4.188, 4.192, 4.366], "neighbours": {"Si": {"O": {"number": 4.002, "distance_angstrom": 1.625}}, "Ta": {"O": {"number": 5.209, "distance_angstrom": 1.955}}}, "small_cells": {"asked": 6, "relaxed": 6, "with_hse06": 6, "whose_relaxation_ended_early": 0, "with_crystalline_order": 0}, "run_times": ["a learned potential's quench at 7 K/ps in LAMMPS, 4 melts to a run, 4 runs (400 to 403 atoms): 2,784 to 4,342 s each on 4 vCPUs (AMD EPYC).", "a learned potential's quench of 6 small cells in LAMMPS (84 atoms): 162 s on 4 vCPUs (AMD EPYC).", "r²SCAN relaxation, 6 runs (77 to 84 atoms): 29 to 76 s each on 16 vCPUs (AMD EPYC, Intel Xeon).", "r²SCAN single point, 6 runs (77 to 84 atoms): 5 to 13 s each on 16 vCPUs (AMD EPYC).", "HSE06 single point, 6 runs (77 to 84 atoms): 12 to 18 s each on 16 vCPUs (AMD EPYC)."]}